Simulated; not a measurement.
{"material": "amorphous Si₆₂Al₃₈ oxynitride with 10% N", "nominal_atomic_percent": {"Al": 13.95, "N": 6.33, "O": 56.96, "Si": 22.76}, "how_its_cells_were_made": "The learned potential PET-MAD-S 1.6 cooled 6 melts of about 99 atoms (starting temperature 4000 to 4400 K) at 87 to 97 K/ps, with its pressure corrected to DFT's, to 45% of their starting temperature, and then to 300 K in a few ps. VASP, in r²SCAN+rVV10 without spin, then relaxed each glass's atoms and volume at 0 K. Springs kept the hot anions from pairing. So fast a quench leaves more disorder than a real glass has, and the composition may really crystallise or unmix.", "cell": "Number 5 of 6. One cell's values scatter about the glass's.", "atoms_in_the_cell": {"Al": 14, "N": 6, "O": 56, "Si": 22}, "structure": {"method": "A learned potential's quench, last relaxed in r²SCAN+rVV10 by our DFT code.", "cubic_cell_side_angstrom": 10.581, "positions_angstrom": {"Al": [[4.61, 2.11, 9.88], [0.26, 9.47, 9.61], [7.1, 2.98, 8.15], [9.93, 1.48, 9.29], [8.83, 7.62, 3.65], [6.47, 6.14, 8.5], [4.57, 1.3, 7.09], [6.05, 5.13, 0.9], [7.81, 10.19, 3.84], [7.03, 8.71, 1.25], [4.21, 7.19, 9.71], [1.1, 2.01, 5.95], [0.55, 4.42, 4.4], [5.48, 9.11, 7.62]], "N": [[1.21, 6.05, 4.82], [5.55, 1.96, 5.55], [5.39, 8.2, 2.14], [1.79, 4.4, 7.62], [0.41, 2.42, 8.09], [1.22, 8.57, 4.84]], "O": [[0.09, 8.67, 0.55], [3.76, 5.68, 6.19], [7.97, 2.35, 6.82], [2.72, 1.96, 6.95], [0.18, 4.41, 2.72], [8.39, 2.44, 9.44], [6.63, 5.21, 2.55], [7.98, 1.08, 4.57], [3.46, 1.18, 3.86], [2.77, 10.35, 0.59], [6.76, 4.62, 7.95], [2.93, 2.81, 9.62], [0.96, 10.24, 2.67], [4.77, 3.75, 0.43], [10.45, 3.64, 5.88], [7.59, 3.6, 4.5], [9.38, 10.4, 8.92], [8.0, 2.21, 1.44], [3.43, 3.65, 2.73], [9.43, 9.38, 3.97], [4.72, 7.79, 4.85], [7.53, 4.53, 0.16], [9.88, 7.28, 6.38], [7.33, 10.35, 2.05], [7.54, 8.93, 10.22], [10.08, 3.48, 0.37], [1.82, 9.52, 8.88], [5.79, 1.82, 2.83], [4.61, 10.2, 6.68], [3.9, 0.67, 9.0], [1.8, 1.9, 1.89], [7.18, 9.52, 7.71], [7.24, 8.45, 4.09], [5.76, 1.19, 0.31], [4.3, 5.77, 1.6], [4.43, 8.85, 9.13], [5.59, 10.19, 4.07], [3.22, 7.72, 0.42], [1.65, 2.93, 4.44], [2.8, 7.43, 2.9], [5.53, 7.26, 7.28], [9.82, 8.15, 8.76], [7.89, 7.09, 8.25], [9.83, 5.26, 8.08], [5.5, 2.3, 8.34], [3.6, 5.92, 8.79], [10.3, 6.01, 0.6], [0.05, 7.34, 2.79], [0.38, 0.64, 0.03], [8.61, 6.0, 4.15], [5.81, 6.46, 10.14], [8.47, 7.72, 1.82], [1.98, 4.66, 0.78], [1.76, 7.08, 7.29], [0.49, 0.59, 5.22], [6.21, 5.7, 5.15]], "Si": [[0.42, 9.94, 4.2], [3.49, 4.36, 1.28], [8.26, 9.11, 8.81], [0.88, 7.3, 5.95], [3.94, 7.38, 1.79], [0.13, 4.04, 7.45], [7.25, 2.28, 5.39], [0.38, 4.61, 1.16], [9.41, 6.81, 7.86], [5.07, 1.18, 4.15], [2.75, 5.77, 7.46], [1.44, 0.43, 1.29], [3.19, 9.96, 9.59], [5.61, 8.6, 3.79], [5.07, 6.54, 5.84], [2.59, 2.38, 3.23], [6.67, 1.27, 1.6], [7.25, 5.1, 4.03], [8.45, 3.26, 0.3], [1.44, 7.29, 3.7], [10.02, 7.45, 1.26], [2.14, 2.84, 8.26]]}}, "density": {"method": "The volume that VASP's r²SCAN+rVV10 gave after the learned potential's quench.", "known_error": "It was 4% from the measured density (root mean square) in 45 oxide glasses and dense films.", "g_per_cm3": 2.77}, "thermal_conductivity": {"method": "Calculated by the harmonic theory of Allen and Feldman, in r²SCAN+rVV10 without spin, by our plane-wave PAW DFT code. That relaxed the cell's atoms again at its volume, to 0.003 eV/Å, and found its force constants by perturbation theory, at 500 eV and Γ. They were interpolated to 4×4×4 wavevectors, with the long-ranged forces of the Born charges. A mode's diffusivity sums its couplings to the others by the heat flux, and we gave that sum's delta function a Gaussian's standard deviation of 1.6 meV, which is four spacings of the lower half of the modes. The modes have Bose–Einstein statistics, and the structure is frozen at every temperature. Anharmonicity, the long free paths of sound waves, any electrons' heat and a film's interfaces are left out.", "known_error": "It usually reads low, and it failed its check on films. For about 55 bulk oxide glasses at room temperature, it gave a median 0.8 of the measured value, and 0.65 to 1.1 for eight in ten. About a quarter of those were measured as diffusivities, which we multiplied by our own heat capacities. For 19 oxide and nitride films the median was 0.8 too, but that range was 0.5 to 1.6, and it predicted the changes between one laboratory's films no better than assuming none. In–Zn and In–Ga–Zn oxides read 0.45 to 0.75, and no oxide of Hf or Zr could be checked. Other temperatures are nearly unchecked, and the cold values can be much lower still, as Si₃N₄'s was at 100 K.", "at_300_k_w_per_m_k": 1.15, "along_x_y_and_z_at_300_k_w_per_m_k": [1.13, 1.2, 1.1], "by_temperature_w_per_m_k": {"100 K": 0.506, "150 K": 0.75, "200 K": 0.924, "250 K": 1.05, "300 K": 1.15, "400 K": 1.27, "500 K": 1.35, "600 K": 1.4}}, "dielectric_response": {"method": "Perturbation theory in r²SCAN+rVV10 by our DFT code, on a shifted 2×2×2 mesh, with the ions' part from the harmonic modes at Γ. One soft mode can dominate that part in a cell.", "known_error": "These weren't themselves checked against measurements. In 356 oxide cells both constants were a median 2% above those of a method in VASP, whose static constant erred by about 25% against measured oxides. That one was 1.6 to 1.8 times too high for five of nine films with much La or Zr, and only 0.4 to 0.6 of the four highest measured constants, those of Nb₂O₅, SrTa₂O₆, LaLuO₃ and a bismuth borate.", "electronic_dielectric_constant": 2.64, "static_dielectric_constant": 6.87, "mean_born_charges_e": {"Al": 2.81, "N": -2.02, "O": -1.75, "Si": 3.23}}, "run_times": ["r²SCAN+rVV10 relaxation, perturbation theory with a field and Allen–Feldman sums in our DFT code (98 atoms): 391 s on 16 vCPUs (AMD EPYC)."]}